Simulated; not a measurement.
{"series": "Capture at the (+6/+5) level of defects on a site of O in monoclinic ZrO₂", "what_changes": "the atom that is put in", "about": "These values are gathered from the members' own records, and the series may have further members that aren't given here. A pair of members is compared in the methods that have both. The methods disagree on it if two put it in opposite orders, each by more than any stated margin, and it's otherwise too close to tell if one is within that margin. Signs are counted likewise. A percentage is null where the mean size is within the margin. Agreement between methods doesn't show that they're right.", "quantities": [{"quantity": "the level above the valence band, in eV", "methods_and_checks": ["DFT, in supercells of 120 to 224 sites, with the screened hybrid HSE06, r²SCAN with 1/ε∞ of exact exchange (DD-r²SCAN), the middle-range hybrid HISS and plain r²SCAN. Each has its own band edges and its own curves, along the line between the two charges' minima. A small v is a vacancy. HSE06's levels passed their lab check, missing 55 measured ones, mostly in Si, Ge and GaN, by 0.13 eV on average (10% of the gap), while HISS's and r²SCAN's failed it. HSE06's differences within a host missed by 0.14 eV, nearly their own mean size, its only three in oxides were about 0.4 eV too shallow, and no gate oxide or silicon nitride was checked."], "members": [{"member": "C_O", "note": "It lies on site 2 of O's 2 kinds (3 Zr at a mean 2.09 Å in the crystal). +5 is never the stable charge. Its own record has further notes. In C_O(+6), C has left its site. In C_O(+5), C has left its site.", "HSE06": 3.07, "DD-r²SCAN": 3.32, "HISS": 3.54, "r²SCAN": 2.19}, {"member": "Se_O", "note": "It lies on site 1 of O's 2 kinds (4 Zr at a mean 2.21 Å in the crystal). +5 is never the stable charge. Its own record has further notes. In Se_O(+6), Se has left its site. In Se_O(+5), Se has left its site.", "HSE06": 0.93, "DD-r²SCAN": 1.19, "HISS": 1.42, "r²SCAN": 0.02}, {"member": "Te_O", "note": "It lies on site 1 of O's 2 kinds (4 Zr at a mean 2.21 Å in the crystal). +5 is never the stable charge. Its own record has further notes. In Te_O(+6), Te has left its site. In Te_O(+5), Te has left its site.", "HSE06": 1.5, "DD-r²SCAN": 1.78, "HISS": 2.23, "r²SCAN": 0.92}], "agreement": {"margin": 0.03, "all methods": {"on_each_member's_sign": {"agree": 2, "disagree": 0, "too_close_to_tell": 1}, "on_each_pair's_order": {"agree": 3, "disagree": 0}}, "DD-r²SCAN against HSE06": {"on_each_member's_sign": {"agree": 3, "disagree": 0}, "on_each_pair's_order": {"agree": 3, "disagree": 0}, "mean_difference": 0.263, "mean_absolute_difference_as_percent_of_the_mean_size": 14.4, "mean_absolute_difference_in_changes_between_members_as_percent_of_their_mean_size": 1.4}, "HISS against HSE06": {"on_each_member's_sign": {"agree": 3, "disagree": 0}, "on_each_pair's_order": {"agree": 3, "disagree": 0}, "mean_difference": 0.563, "mean_absolute_difference_as_percent_of_the_mean_size": 30.7, "mean_absolute_difference_in_changes_between_members_as_percent_of_their_mean_size": 12.1}, "r²SCAN against HSE06": {"on_each_member's_sign": {"agree": 2, "disagree": 0, "too_close_to_tell": 1}, "on_each_pair's_order": {"agree": 3, "disagree": 0}, "mean_difference": -0.79, "mean_absolute_difference_as_percent_of_the_mean_size": 43.1, "mean_absolute_difference_in_changes_between_members_as_percent_of_their_mean_size": 15.4}}}, {"quantity": "the mean of the two charges' relaxation energies, in eV", "methods_and_checks": ["DFT, in supercells of 120 to 224 sites, with the screened hybrid HSE06, r²SCAN with 1/ε∞ of exact exchange (DD-r²SCAN), the middle-range hybrid HISS and plain r²SCAN. Each has its own band edges and its own curves, along the line between the two charges' minima. A small v is a vacancy. These missed their lab check: 20 in HSE06, mostly in GaN, were too large by 0.17 eV on average (53% of their mean), as an offset and not a factor, though changes within a host were good to 28%."], "members": [{"member": "C_O", "note": "It lies on site 2 of O's 2 kinds (3 Zr at a mean 2.09 Å in the crystal). +5 is never the stable charge. Its own record has further notes. In C_O(+6), C has left its site. In C_O(+5), C has left its site. r²SCAN's rests on an extended curve.", "HSE06": 1.79, "DD-r²SCAN": 1.91, "HISS": 2.01, "r²SCAN": 1.71}, {"member": "Se_O", "note": "It lies on site 1 of O's 2 kinds (4 Zr at a mean 2.21 Å in the crystal). +5 is never the stable charge. Its own record has further notes. In Se_O(+6), Se has left its site. In Se_O(+5), Se has left its site. r²SCAN's rests on an extended curve.", "HSE06": 2.5, "DD-r²SCAN": 2.58, "HISS": 2.85}, {"member": "Te_O", "note": "It lies on site 1 of O's 2 kinds (4 Zr at a mean 2.21 Å in the crystal). +5 is never the stable charge. Its own record has further notes. In Te_O(+6), Te has left its site. In Te_O(+5), Te has left its site.", "HSE06": 1.92, "DD-r²SCAN": 2.01, "HISS": 2.17, "r²SCAN": 1.7}]}, {"quantity": "the classical barrier to capturing an electron, in eV, where the level is in the gap and the curves give one under 2.5", "methods_and_checks": ["DFT, in supercells of 120 to 224 sites, with the screened hybrid HSE06, r²SCAN with 1/ε∞ of exact exchange (DD-r²SCAN), the middle-range hybrid HISS and plain r²SCAN. Each has its own band edges and its own curves, along the line between the two charges' minima. A small v is a vacancy. These missed their lab check: half of 16 in HSE06 were 0.12 to 2.3 eV where the measured activation energy is under 0.09, so a high one doesn't show that the real capture is slow."], "members": [{"member": "C_O", "note": "It lies on site 2 of O's 2 kinds (3 Zr at a mean 2.09 Å in the crystal). +5 is never the stable charge. Its own record has further notes. In C_O(+6), C has left its site. In C_O(+5), C has left its site. HSE06's is 0.1 to 0.3, by where the extension begins. r²SCAN's rests on an extended curve.", "r²SCAN": 0.08}, {"member": "Se_O", "note": "It lies on site 1 of O's 2 kinds (4 Zr at a mean 2.21 Å in the crystal). +5 is never the stable charge. Its own record has further notes. In Se_O(+6), Se has left its site. In Se_O(+5), Se has left its site. HSE06's is not found, as the level stops moving."}, {"member": "Te_O", "note": "It lies on site 1 of O's 2 kinds (4 Zr at a mean 2.21 Å in the crystal). +5 is never the stable charge. Its own record has further notes. In Te_O(+6), Te has left its site. In Te_O(+5), Te has left its site."}]}, {"quantity": "the classical barrier to capturing a hole, in eV, where the level is in the gap and the curves give one under 2.5", "methods_and_checks": ["DFT, in supercells of 120 to 224 sites, with the screened hybrid HSE06, r²SCAN with 1/ε∞ of exact exchange (DD-r²SCAN), the middle-range hybrid HISS and plain r²SCAN. Each has its own band edges and its own curves, along the line between the two charges' minima. A small v is a vacancy. These missed their lab check: half of 16 in HSE06 were 0.12 to 2.3 eV where the measured activation energy is under 0.09, so a high one doesn't show that the real capture is slow."], "members": [{"member": "C_O", "note": "It lies on site 2 of O's 2 kinds (3 Zr at a mean 2.09 Å in the crystal). +5 is never the stable charge. Its own record has further notes. In C_O(+6), C has left its site. In C_O(+5), C has left its site.", "r²SCAN": 0.01}, {"member": "Se_O", "note": "It lies on site 1 of O's 2 kinds (4 Zr at a mean 2.21 Å in the crystal). +5 is never the stable charge. Its own record has further notes. In Se_O(+6), Se has left its site. In Se_O(+5), Se has left its site."}, {"member": "Te_O", "note": "It lies on site 1 of O's 2 kinds (4 Zr at a mean 2.21 Å in the crystal). +5 is never the stable charge. Its own record has further notes. In Te_O(+6), Te has left its site. In Te_O(+5), Te has left its site.", "HSE06": 0.02, "DD-r²SCAN": 0.0, "HISS": 0.03}]}]}